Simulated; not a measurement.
{"formula": "Ta2FePd", "space_group": "P4/mmm", "property": "Bader charges", "method": {"name": "r²SCAN, with Bader's analysis of the density", "program": "our DFT code", "known_error": "In our tests on over 100 crystals, our DFT code's and VASP's mean charges of an element differed by 0.01 e in the median, and by about 0.3 e at most, in perchlorates, where our DFT code's match a calculation with all the electrons."}, "notes": ["A Bader charge is not an oxidation state: in a salt it's usually smaller, and in an alloy it also counts how the atoms share the space.", "Our own script averages the atoms' charges, and gives any maximum of the density on a bond between two like atoms of a non-metal or metalloid to those atoms.", "Electrons between the atoms, as in an electride, count as an atom's unless the density has a maximum there.", "The values leave out spin–orbit coupling.", "The remaining notes are on the crystal's structure and ground state.", "r²SCAN puts the magnetic metals Cr, Fe and Co too low in energy beside many of their compounds, so one that has been made can seem unstable, most of all where that element is among its competing phases.", "r²SCAN can give a metal moments that are too large, or that the real one lacks, and can choose the wrong order."], "caution": "The crystal's structure or ground state is in some doubt; see the notes after the results.", "values": {"mean_charges_e": {"Ta": 0.83, "Fe": -0.72, "Pd": -0.94}, "mean_basin_volumes_Å3": {"Ta": 14.8, "Fe": 13.2, "Pd": 18.2}}, "structure": {"cell": {"a": 2.885, "c": 7.339}, "sites": [["Ta", "2g", 0, 0, 0.2244], ["Fe", "1c", 0.5, 0.5, 0], ["Pd", "1d", 0.5, 0.5, 0.5]], "relaxed_in": "r²SCAN", "starting_structure": "a calculated one from the Alexandria database"}, "ground_state": {"method": "r²SCAN", "program": "our DFT code", "energy_above_hull_meV_per_atom": 120, "magnetic_order": "ferromagnetic", "kind_of_order_is_decided_in_this_method": false}, "notes_on_the_results": {"notes": ["The remaining notes are on the crystal's structure and ground state.", "The magnetic order is undecided, since the lowest states are too close to rank with confidence."]}, "run_times": {"this_property": ["Our DFT code, r²SCAN single point with Bader charges (4 atoms, 3,456 k-points, spin-polarised): 2.1 min on 4 vCPUs (AMD EPYC)."]}}